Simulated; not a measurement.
{"formula": "Cr6C3N", "space_group": "C2/m", "property": "magnetic moments under pressure", "method": {"name": "r²SCAN, from cells of slightly less and more volume with the shape and atoms relaxed, at 0 K", "program": "dft", "known_error": "In our tests of r²SCAN on three strongly magnetic metals, the net moment's fall with pressure was within 12% of the measured one in two of them, but three times too small in YFe₂, and in 29 crystals whose d ln m/d ln V was 1 or more, another meta-GGA found no magnetic order in half, and typically differed by a factor of two in the rest."}, "notes": ["r²SCAN can give V, Cr or Mn moments that are too large, or that the real metal lacks, and may then make it far too soft. In one test, on ten metals in which a third or more of the atoms were of those elements and had at least 1 μB, three bulk moduli were 24 to 43% below the measured ones, and the rest within 18%.", "The remaining notes are on the crystal's structure and ground state.", "r²SCAN can give a metal moments that are too large, or that the real one lacks, and can choose the wrong order.", "r²SCAN puts the magnetic metals Cr, Fe and Co too low in energy beside many of their compounds, so this crystal's energy above the hull may be too high."], "caution": "The crystal's structure or ground state is in some doubt; see the notes after the results.", "values": {"log_moment_slope_with_log_volume": 2.61, "hydrostatic_bulk_modulus_GPa": 181}, "structure": {"cell": {"a": 9.458, "b": 2.804, "c": 7.091, "beta": 94.93}, "sites": [["Cr", "4i", 0.0883, 0, 0.2615], ["Cr", "4i", 0.3546, 0, 0.4039], ["Cr", "4i", 0.3594, 0, 0.0615], ["C", "2a", 0, 0, 0], ["C", "4i", 0.2595, 0, 0.7839], ["N", "2c", 0, 0, 0.5]], "relaxed_in": "r²SCAN", "starting_structure": "a calculated one from the Alexandria database"}, "ground_state": {"method": "r²SCAN", "program": "dft", "energy_above_hull_meV_per_atom": 66, "magnetic_order": "antiferromagnetic"}, "notes_on_the_results": {"notes": ["With 2% less and more volume (steps of 0.02 in ln V), and the shape and atoms relaxed, in the same magnetic order, the pressure changes by +3.83 and −3.39 GPa, which is a bulk modulus of 181 GPa. Each 1% of volume changes a by 0.28%, b by 0.29% and c by 0.44%, and the angles too.", "The integral of the spin density's size, which is 1.25 μB per atom, changes by −5.26% when squeezed and by +5.17% when stretched, so d ln m/d ln V is 2.61.", "The remaining notes are on the crystal's structure and ground state.", "In its magnetic order, a distortion strains the crystal by up to 0.5% and shifts atoms by up to 0.02 Å, which is averaged out in the structure that is given."]}, "run_times": {"this_property": ["r²SCAN relaxation in a fixed cell, 9 runs (20 atoms, 480 k-points, spin-polarised): from 63 s (2 steps) to 2.7 min (5 steps) on 16 vCPUs (AMD EPYC), summing to 18 min."]}}